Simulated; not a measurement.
{"formula": "Mn3Ge", "space_group": "Pm-3m", "property": "surface energy and work function", "of": {"face": "(1 1 0)", "termination": "half a plane of Mn, with MnGe at 1.36 Å beneath it as cut"}, "method": {"name": "r²SCAN on a slab", "program": "dft", "known_error": "In our r²SCAN tests on four faces of Fe and Ni, work functions were 0.25 to 1.0 eV too low, and Fe's mean surface energy matched measurement; other magnets' are untested."}, "notes": ["The slab was started in the crystal's magnetic order, and no other was tried at the face.", "The surface stress is rough: in our test on one face of a metal, it went from 0.8 to 1.9 N/m with the mesh and the thickness.", "The moments are sizes, for each element's outermost atoms, however deep those lie. Each is within a sphere whose radius is about 0.4 of its atom's shortest bond, so a change in that bond at the face changes the value by that alone.", "The cut leaves half of one plane on each side, and a face that ends in a whole plane can have very different values.", "The cut breaks 29.5 Mn–Ge (2.63 to 2.74 Å) and 29.5 Mn–Mn (2.64 to 2.73 Å) bonds per nm², for the two new faces together.", "The slab is bare and stoichiometric. A learned potential (PET-OMat) chose its cut and starting positions, from which r²SCAN relaxed it. A reconstruction may have been missed, and no other thickness was tried.", "The remaining notes are on the crystal's structure and ground state.", "A real form can lie above another if it is made at high pressure or temperature. DFT can also misrank two forms, as r²SCAN puts rutile above anatase, and hcp Co above bcc.", "A non-collinear magnetic order, of which none was calculated, may be lower.", "r²SCAN can give a metal moments that are too large, or that the real one lacks, and can choose the wrong order.", "r²SCAN's large moments on Mn made several metals' volumes over 5% too large in our tests."], "caution": "The crystal's structure or ground state is in some doubt; see the notes after the results.", "structure": {"cell": {"a": 3.809}, "sites": [["Mn", "3c", 0, 0.5, 0.5], ["Ge", "1a", 0, 0, 0]], "relaxed_in": "r²SCAN", "starting_structure": "a calculated one from the Materials Project", "slab": {"atoms": 32, "thickness_A": 10.9, "surface_cell": {"a": 5.43, "b": 7.51, "gamma": 90.0}}}, "values": {"surface_energy_J_per_m2": 1.61, "work_function_eV": 4.01, "tensile_surface_stress_averaged_over_directions_N_per_m": 0.8, "outer_atoms_move_out_from_slab_middle_A": {"Mn": -0.01}, "moment_within_spheres_of_topmost_atoms_μB": {"Mn": 3.98}, "their_moment_within_spheres_in_the_crystal_μB": {"Mn": 3.32}}, "ground_state": {"method": "r²SCAN", "program": "dft", "energy_above_hull_meV_per_atom": 21, "magnetic_order": "antiferromagnetic"}, "notes_on_the_results": {"notes": ["Another cut of this face gives 1.57 J/m², as the mean of its two sides.", "The remaining notes are on the crystal's structure and ground state.", "Another structure of this formula, one from our own calculations in space group I4/mmm, lies 15 meV per atom below the crystal.", "In its magnetic order, a distortion strains the crystal by up to 1.4% and shifts atoms by up to 0.07 Å, which is averaged out in the structure that is given."]}, "run_times": {"this_property": ["The learned potential PET-OMat, first guess at the structure, which DFT may not use (8 atoms): 10 s on 4 vCPUs (Intel Xeon).", "The learned potential PET-OMat, screening and relaxations of candidate slabs, 3 runs (at most 96 atoms): from 34 s (1 face) to 56 s (8 faces) on 16 vCPUs, summing to 2.2 min.", "r²SCAN relaxation in a fixed cell, 5 runs (spin-polarised, cell with vacuum): from 31 s (16 atoms, 100 k-points, 5 steps) to 2.2 min (32 atoms, 35 k-points, 6 steps) on 16 vCPUs (AMD EPYC), summing to 7.1 min.", "r²SCAN single point (40 atoms, 60 k-points, spin-polarised, cell with vacuum): 6 s on one H100 GPU.", "r²SCAN single point, 3 runs (8 atoms, spin-polarised): from 48 s (2,025 k-points) to 5.6 min (1,800 k-points) on 4 vCPUs (Intel Xeon), summing to 8.9 min.", "r²SCAN single point, 4 runs (spin-polarised, cell with vacuum): from 26 s (16 atoms, 225 k-points) to 2.4 min (32 atoms, 80 k-points) on 16 vCPUs (AMD EPYC), summing to 5.9 min.", "Together these used 4.7 vCPU-hours and 6 s of an H100.", "These runs were for 5 cuts of its faces together."]}}